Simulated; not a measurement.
{"series": "the step X–H → bare X + H on a nearby anion (X is the site's own atom), at the dangling bonds in a stack of HfSiO₄ on Si(001)", "what_changes": "the site", "about": "These values are gathered from the members' own records, and the series may have further members that aren't given here. A pair of members is compared in the methods that have both. The methods disagree on it if two put it in opposite orders, each by more than any stated margin, and it's otherwise too close to tell if one is within that margin. Signs are counted likewise. A percentage is null where the mean size is within the margin. Agreement between methods doesn't show that they're right.", "quantities": [{"quantity": "the barrier from the start, in eV", "methods_and_checks": ["Plane-wave PAW DFT, with waves that fade out about a cutoff of 510 eV and end at 561, the one k-point (¼, ¼, ¼) and 0.01 eV of Gaussian smearing. A learned potential proposed each route, and r²SCAN and HSE06 each relaxed its ends and its elastic band, unless a member's note says otherwise. The other hybrids are single points on HSE06's path, and the other functionals on r²SCAN's. Each member has its own lowest route, so the partner atoms can differ, as well as what the series changes. A route has a start and an end. Each is this route's own local minimum, with the reactants or the products side by side, and their lowest form can lie well under it. Against 10 measured activation energies of H₂'s reaction with dangling bonds and of the H's loss, with zero-point terms, HSE06 was 0.35 eV off on average (16% of their size). That missed our marks, but beat predicting no change between like cases. The others' mean misses were: HISS 0.36 eV (17%), r²SCAN 0.39 eV (18%). At the Si and Ge of a channel, its barriers counted from H₂ in the gas were on average 0.33 eV too low (21%), and its energies to free an H atom 0.48 eV too high (18%). Some of the measured barriers count from H₂ dissolved in the oxide, which could move that first error by 0.1 eV (6%) either way. Those are all in Si, SiGe, SiC or SiO₂, and no other material's, passivant's or step's energy was checked."], "members": [{"member": "a dangling bond on Si, backed by three Si, at H114, 0.6 Å into the Si from interface 1, the upper (001) face of Si under HfSiO₄", "note": "In r²SCAN the end lies under 0.03 eV below the top, and so is hardly a minimum.", "HSE06": 1.93, "HISS": 2.15, "r²SCAN": 1.9, "RPBE": 1.74}, {"member": "a dangling bond on Si, backed by two Si and one O, at H120, 0.6 Å into the Si from interface 2, the lower (001) face of Si under HfSiO₄", "HSE06": 2.41, "HISS": 2.65, "r²SCAN": 2.45, "RPBE": 2.27}], "agreement": {"margin": 0.05, "all methods": {"on_each_member's_sign": {"agree": 2, "disagree": 0}, "on_each_pair's_order": {"agree": 1, "disagree": 0}}, "HISS against HSE06": {"on_each_member's_sign": {"agree": 2, "disagree": 0}, "on_each_pair's_order": {"agree": 1, "disagree": 0}, "mean_difference": 0.23, "mean_absolute_difference_as_percent_of_the_mean_size": 10.6, "mean_absolute_difference_in_changes_between_members_as_percent_of_their_mean_size": 4.2}, "r²SCAN against HSE06": {"on_each_member's_sign": {"agree": 2, "disagree": 0}, "on_each_pair's_order": {"agree": 1, "disagree": 0}, "mean_difference": 0.005, "mean_absolute_difference_as_percent_of_the_mean_size": 1.6, "mean_absolute_difference_in_changes_between_members_as_percent_of_their_mean_size": 14.6}, "RPBE against HSE06": {"on_each_member's_sign": {"agree": 2, "disagree": 0}, "on_each_pair's_order": {"agree": 1, "disagree": 0}, "mean_difference": -0.165, "mean_absolute_difference_as_percent_of_the_mean_size": 7.6, "mean_absolute_difference_in_changes_between_members_as_percent_of_their_mean_size": 10.4}}}, {"quantity": "the reverse barrier, in eV", "methods_and_checks": ["Plane-wave PAW DFT, with waves that fade out about a cutoff of 510 eV and end at 561, the one k-point (¼, ¼, ¼) and 0.01 eV of Gaussian smearing. A learned potential proposed each route, and r²SCAN and HSE06 each relaxed its ends and its elastic band, unless a member's note says otherwise. The other hybrids are single points on HSE06's path, and the other functionals on r²SCAN's. Each member has its own lowest route, so the partner atoms can differ, as well as what the series changes. A route has a start and an end. Each is this route's own local minimum, with the reactants or the products side by side, and their lowest form can lie well under it. Against 10 measured activation energies of H₂'s reaction with dangling bonds and of the H's loss, with zero-point terms, HSE06 was 0.35 eV off on average (16% of their size). That missed our marks, but beat predicting no change between like cases. The others' mean misses were: HISS 0.36 eV (17%), r²SCAN 0.39 eV (18%). At the Si and Ge of a channel, its barriers counted from H₂ in the gas were on average 0.33 eV too low (21%), and its energies to free an H atom 0.48 eV too high (18%). Some of the measured barriers count from H₂ dissolved in the oxide, which could move that first error by 0.1 eV (6%) either way. Those are all in Si, SiGe, SiC or SiO₂, and no other material's, passivant's or step's energy was checked."], "members": [{"member": "a dangling bond on Si, backed by three Si, at H114, 0.6 Å into the Si from interface 1, the upper (001) face of Si under HfSiO₄", "note": "In r²SCAN the end lies under 0.03 eV below the top, and so is hardly a minimum.", "HSE06": 0.1, "HISS": 0.13, "r²SCAN": 0.04, "RPBE": 0.03}, {"member": "a dangling bond on Si, backed by two Si and one O, at H120, 0.6 Å into the Si from interface 2, the lower (001) face of Si under HfSiO₄", "HSE06": 0.57, "HISS": 0.64, "r²SCAN": 0.55, "RPBE": 0.49}], "agreement": {"margin": 0.05, "all methods": {"on_each_member's_sign": {"agree": 1, "disagree": 0, "too_close_to_tell": 1}, "on_each_pair's_order": {"agree": 1, "disagree": 0}}, "HISS against HSE06": {"on_each_member's_sign": {"agree": 2, "disagree": 0}, "on_each_pair's_order": {"agree": 1, "disagree": 0}, "mean_difference": 0.05, "mean_absolute_difference_as_percent_of_the_mean_size": 14.9, "mean_absolute_difference_in_changes_between_members_as_percent_of_their_mean_size": 8.5}, "r²SCAN against HSE06": {"on_each_member's_sign": {"agree": 1, "disagree": 0, "too_close_to_tell": 1}, "on_each_pair's_order": {"agree": 1, "disagree": 0}, "mean_difference": -0.04, "mean_absolute_difference_as_percent_of_the_mean_size": 11.9, "mean_absolute_difference_in_changes_between_members_as_percent_of_their_mean_size": 8.5}, "RPBE against HSE06": {"on_each_member's_sign": {"agree": 1, "disagree": 0, "too_close_to_tell": 1}, "on_each_pair's_order": {"agree": 1, "disagree": 0}, "mean_difference": -0.075, "mean_absolute_difference_as_percent_of_the_mean_size": 22.4, "mean_absolute_difference_in_changes_between_members_as_percent_of_their_mean_size": 2.1}}}, {"quantity": "the reaction energy, in eV", "methods_and_checks": ["Plane-wave PAW DFT, with waves that fade out about a cutoff of 510 eV and end at 561, the one k-point (¼, ¼, ¼) and 0.01 eV of Gaussian smearing. A learned potential proposed each route, and r²SCAN and HSE06 each relaxed its ends and its elastic band, unless a member's note says otherwise. The other hybrids are single points on HSE06's path, and the other functionals on r²SCAN's. Each member has its own lowest route, so the partner atoms can differ, as well as what the series changes. A route has a start and an end. Each is this route's own local minimum, with the reactants or the products side by side, and their lowest form can lie well under it. Against 10 measured activation energies of H₂'s reaction with dangling bonds and of the H's loss, with zero-point terms, HSE06 was 0.35 eV off on average (16% of their size). That missed our marks, but beat predicting no change between like cases. The others' mean misses were: HISS 0.36 eV (17%), r²SCAN 0.39 eV (18%). At the Si and Ge of a channel, its barriers counted from H₂ in the gas were on average 0.33 eV too low (21%), and its energies to free an H atom 0.48 eV too high (18%). Some of the measured barriers count from H₂ dissolved in the oxide, which could move that first error by 0.1 eV (6%) either way. Those are all in Si, SiGe, SiC or SiO₂, and no other material's, passivant's or step's energy was checked."], "members": [{"member": "a dangling bond on Si, backed by three Si, at H114, 0.6 Å into the Si from interface 1, the upper (001) face of Si under HfSiO₄", "note": "In r²SCAN the end lies under 0.03 eV below the top, and so is hardly a minimum.", "HSE06": 1.84, "HISS": 2.02, "r²SCAN": 1.86, "RPBE": 1.71}, {"member": "a dangling bond on Si, backed by two Si and one O, at H120, 0.6 Å into the Si from interface 2, the lower (001) face of Si under HfSiO₄", "HSE06": 1.84, "HISS": 2.01, "r²SCAN": 1.9, "RPBE": 1.77}], "agreement": {"margin": 0.05, "all methods": {"on_each_member's_sign": {"agree": 2, "disagree": 0}, "on_each_pair's_order": {"agree": 0, "disagree": 0, "too_close_to_tell": 1}}, "HISS against HSE06": {"on_each_member's_sign": {"agree": 2, "disagree": 0}, "on_each_pair's_order": {"agree": 0, "disagree": 0, "too_close_to_tell": 1}, "mean_difference": 0.175, "mean_absolute_difference_as_percent_of_the_mean_size": 9.5, "mean_absolute_difference_in_changes_between_members_as_percent_of_their_mean_size": null}, "r²SCAN against HSE06": {"on_each_member's_sign": {"agree": 2, "disagree": 0}, "on_each_pair's_order": {"agree": 0, "disagree": 0, "too_close_to_tell": 1}, "mean_difference": 0.04, "mean_absolute_difference_as_percent_of_the_mean_size": 2.2, "mean_absolute_difference_in_changes_between_members_as_percent_of_their_mean_size": null}, "RPBE against HSE06": {"on_each_member's_sign": {"agree": 2, "disagree": 0}, "on_each_pair's_order": {"agree": 0, "disagree": 0, "too_close_to_tell": 1}, "mean_difference": -0.1, "mean_absolute_difference_as_percent_of_the_mean_size": 5.4, "mean_absolute_difference_in_changes_between_members_as_percent_of_their_mean_size": null}}}, {"quantity": "the top's height over the separated reactants, with the site neutral, any molecule in the gas and any carrier at the band edge of Si, in eV", "methods_and_checks": ["Plane-wave PAW DFT, with waves that fade out about a cutoff of 510 eV and end at 561, the one k-point (¼, ¼, ¼) and 0.01 eV of Gaussian smearing. A learned potential proposed each route, and r²SCAN and HSE06 each relaxed its ends and its elastic band, unless a member's note says otherwise. The other hybrids are single points on HSE06's path, and the other functionals on r²SCAN's. Each member has its own lowest route, so the partner atoms can differ, as well as what the series changes. A route has a start and an end. Each is this route's own local minimum, with the reactants or the products side by side, and their lowest form can lie well under it. Against 10 measured activation energies of H₂'s reaction with dangling bonds and of the H's loss, with zero-point terms, HSE06 was 0.35 eV off on average (16% of their size). That missed our marks, but beat predicting no change between like cases. The others' mean misses were: HISS 0.36 eV (17%), r²SCAN 0.39 eV (18%). At the Si and Ge of a channel, its barriers counted from H₂ in the gas were on average 0.33 eV too low (21%), and its energies to free an H atom 0.48 eV too high (18%). Some of the measured barriers count from H₂ dissolved in the oxide, which could move that first error by 0.1 eV (6%) either way. Those are all in Si, SiGe, SiC or SiO₂, and no other material's, passivant's or step's energy was checked."], "members": [{"member": "a dangling bond on Si, backed by three Si, at H114, 0.6 Å into the Si from interface 1, the upper (001) face of Si under HfSiO₄", "note": "In r²SCAN the end lies under 0.03 eV below the top, and so is hardly a minimum.", "HSE06": 1.93, "HISS": 2.16, "r²SCAN": 1.9, "RPBE": 1.74}, {"member": "a dangling bond on Si, backed by two Si and one O, at H120, 0.6 Å into the Si from interface 2, the lower (001) face of Si under HfSiO₄", "HSE06": 2.41, "HISS": 2.65, "r²SCAN": 2.45, "RPBE": 2.27}], "agreement": {"margin": 0.05, "all methods": {"on_each_member's_sign": {"agree": 2, "disagree": 0}, "on_each_pair's_order": {"agree": 1, "disagree": 0}}, "HISS against HSE06": {"on_each_member's_sign": {"agree": 2, "disagree": 0}, "on_each_pair's_order": {"agree": 1, "disagree": 0}, "mean_difference": 0.235, "mean_absolute_difference_as_percent_of_the_mean_size": 10.8, "mean_absolute_difference_in_changes_between_members_as_percent_of_their_mean_size": 2.1}, "r²SCAN against HSE06": {"on_each_member's_sign": {"agree": 2, "disagree": 0}, "on_each_pair's_order": {"agree": 1, "disagree": 0}, "mean_difference": 0.005, "mean_absolute_difference_as_percent_of_the_mean_size": 1.6, "mean_absolute_difference_in_changes_between_members_as_percent_of_their_mean_size": 14.6}, "RPBE against HSE06": {"on_each_member's_sign": {"agree": 2, "disagree": 0}, "on_each_pair's_order": {"agree": 1, "disagree": 0}, "mean_difference": -0.165, "mean_absolute_difference_as_percent_of_the_mean_size": 7.6, "mean_absolute_difference_in_changes_between_members_as_percent_of_their_mean_size": 10.4}}}]}